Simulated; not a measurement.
{"formula": "KPb2Cl5", "space_group": "P2_1/c", "property": "the optical frequencies, with the atoms that move in each", "method": {"name": "lattice dynamics at Γ, starting from the crystal as relaxed in MS2", "program": "VASP 6.6.1", "run_in": "MS2", "as_run": ["VASP calculated the vibrations at Γ from displacements in MS2, for the relaxed crystal."], "in_general": "The harmonic frequencies at the zone centre of the primitive cell are calculated in the ground state's own method and magnetic order, for a metal or an insulator. They leave out the longitudinal shift, anharmonicity and the rest of the zone, so they can't show that a crystal is stable. Against 15 or more crystals' measurements, r²SCAN's and HSE06's highest frequency was typically 2 or 3% off, more if soft. Our DFT code gives the force constants, or VASP the forces on displaced atoms, from which our own scripts take them. The scripts impose the crystal's symmetry and the acoustic sum rule, and find the modes."}, "notes": ["VASP calculated the vibrations at Γ from displacements in MS2, for the relaxed crystal."], "structure": {"cell": {"a": 8.827, "b": 7.961, "c": 12.546, "beta": 90.01}, "sites": [["K", "4e", 0.0098, 0.0461, 0.3285], ["Pb", "4e", 0.2457, 0.568, 0.4943], ["Pb", "4e", 0.5106, 0.0022, 0.3241], ["Cl", "4e", 0.0403, 0.1745, 0.0841], ["Cl", "4e", 0.2667, 0.6909, 0.7194], ["Cl", "4e", 0.2692, 0.1539, 0.8128], ["Cl", "4e", 0.2782, 0.5422, 0.9979], ["Cl", "4e", 0.4573, 0.1636, 0.1009]], "relaxed_in": "MS2", "starting_structure": "a measured one from the Crystallography Open Database"}, "values": {"lowest_optical_vibration_at_Γ_in_cm⁻¹": 31, "highest_vibration_at_Γ_without_the_longitudinal_shift_in_cm⁻¹": 216}, "notes_on_the_results": {"notes": ["Optical vibrations at Γ in cm⁻¹, each with the element that has the largest share of its kinetic energy: 31 (88% Pb), 31 (75% Pb), 34 (90% Pb), 35 (94% Pb), 35 (94% Pb), 38 (60% Pb), 38 (83% Pb), 38 (87% Pb), 42 (58% Pb), 43 (55% Pb), 44 (73% Pb), 44 (75% Pb), 47 (52% Pb), 47 (73% Pb), 51 (78% Pb), 53 (62% Pb), 55 (66% Pb), 57 (71% Pb), 62 (74% Pb), 63 (58% Cl), 64 (59% Pb), 66 (51% Pb), 72 (64% Cl), 72 (59% K), 72 (48% Cl), 73 (46% Cl), 74 (41% Cl), 75 (71% Cl), 78 (59% Cl), 78 (59% Cl), 83 (50% Pb), 86 (36% Cl), 86 (62% Cl), 86 (47% Cl), 88 (53% K), 88 (44% Cl), 94 (57% Cl), 96 (81% Cl), 99 (65% Cl), 99 (60% Cl), 101 (55% Cl), 102 (61% K), 102 (54% K), 104 (67% Cl), 105 (67% K), 106 (68% Cl), 107 (77% Cl), 109 (65% Cl), 111 (87% Cl), 112 (91% Cl), 113 (55% K), 115 (87% Cl), 121 (95% Cl), 121 (54% K), 123 (70% Cl), 123 (87% Cl), 124 (91% Cl), 124 (90% Cl), 125 (98% Cl), 127 (92% Cl), 131 (78% Cl), 131 (95% Cl), 134 (95% Cl), 136 (96% Cl), 138 (94% Cl), 140 (94% Cl), 142 (97% Cl), 144 (91% Cl), 145 (97% Cl), 150 (93% Cl), 152 (99% Cl), 153 (97% Cl), 153 (89% Cl), 157 (97% Cl), 157 (92% Cl), 159 (94% Cl), 159 (98% Cl), 161 (97% Cl), 164 (98% Cl), 165 (95% Cl), 172 (92% Cl), 172 (96% Cl), 174 (96% Cl), 174 (93% Cl), 187 (95% Cl), 193 (95% Cl), 197 (98% Cl), 198 (92% Cl), 206 (96% Cl), 209 (97% Cl), 210 (94% Cl), 216 (96% Cl), 216 (99% Cl). In a polar crystal these are the transverse frequencies.", "Each element's frequency in cm⁻¹, if one of its atoms moved in every primitive cell, all in step, with the other atoms held, as a root mean square over sites and directions: K 95, Pb 68 and Cl 139. The root mean square of all the frequencies at Γ, with the three acoustic ones as zero, is 120 cm⁻¹."]}, "run_times": {"this_calculation": ["VASP, MS2 forces in one displaced cell for Γ phonons, 48 runs (32 atoms, 12 k-points): 4.9 to 11 min each on 16 vCPUs, summing to 6.2 h."]}}